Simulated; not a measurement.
{"formula": "Ba3ZnSb2O9", "space_group": "P6_3/mmc", "property": "permittivity and refractive index", "units": {}, "notes": ["The starting structure is a measured one from the Crystallography Open Database, with 30 atoms in the primitive cell.", "A method without structure_from relaxed the crystal itself. Its time sums all of its runs on this crystal, with any search of magnetic orders. A method with structure_from starts from that ground state, whose runs its time leaves out, and so does one with relaxed_again_from, which then relaxes the crystal by its own method. Runs on elements and free atoms, which many crystals share, are mostly left out too. Machines differ, so like runs' times can differ severalfold. K-points are counted before symmetry."], "notes_on_several_methods": [{"methods": ["B3LYP", "HSE06", "HSE06+D3", "HSEsol", "PBE0", "r²SCAN0", "r²SCANh"], "note": "The force constants come from a coarser k-mesh than usual, and are corrected by the change that r²SCAN shows between the two."}, {"methods": ["B3LYP", "HSE06", "HSE06+D3", "HSEsol", "PBE0", "r²SCAN0", "r²SCANh"], "note": "Those differ slightly, which adds to the error of any difference between the runs, and can by itself fail a check."}], "caution": "Some of these results are doubtful; see the notes after them.", "calculated": {"the local density approximation": [{"method": "LDA", "program": "our DFT code", "structure_from": "LDA", "calculation": "the dielectric response", "qualified_as": {"refractive index": "of the electrons alone, at long wavelengths", "birefringence": "of the electrons alone, at long wavelengths; in size"}, "caution": "Some of these results are doubtful; see the notes after them.", "values": {"static permittivity": 21.6, "electronic permittivity": 4.41, "refractive index": 2.1, "birefringence": 0.0337}, "details": {"static permittivity": "a mean over directions, with 19.8 along a and 25.2 along c of the calculated P6_3/mmc cell", "electronic permittivity": "a mean over directions, with 4.36 along a and 4.5 along c of the calculated P6_3/mmc cell", "refractive index": "a mean over directions, with 2.09 along a and 2.12 along c of the calculated P6_3/mmc cell"}, "vCPU_hours": 0.49, "longest_run": "Our DFT code, LDA DFPT Γ-point phonons, permittivity and Born charges with their ground state (30 atoms, 50 k-points, 50-point k-mesh for the density and further k-points of its own for the field's response): 1.8 min on 16 vCPUs (AMD EPYC)", "notes_on_the_results": {"notes": ["No mean frequency of the polar vibrations is given, since the lowest vibration came out imaginary.", "Other imaginary ones lie at 10i cm⁻¹.", "The lowest frequency is too near zero to tell whether the crystal would distort, since for such a vibration a real one under 27 cm⁻¹ can't be told from an imaginary one."]}}], "GGAs": [{"method": "BLYP", "program": "our DFT code", "structure_from": "BLYP", "calculation": "the dielectric response", "qualified_as": {"refractive index": "of the electrons alone, at long wavelengths", "birefringence": "of the electrons alone, at long wavelengths; in size"}, "caution": "Some of these results are doubtful; see the notes after them.", "values": {"electronic permittivity": 4.33, "refractive index": 2.08, "birefringence": 0.0496}, "details": {"electronic permittivity": "a mean over directions, with 4.26 along a and 4.47 along c of the calculated P6_3/mmc cell", "refractive index": "a mean over directions, with 2.06 along a and 2.11 along c of the calculated P6_3/mmc cell"}, "vCPU_hours": 0.37, "longest_run": "Our DFT code, BLYP DFPT Γ-point phonons, permittivity and Born charges with their ground state (30 atoms, 50 k-points, 50-point k-mesh for the density and further k-points of its own for the field's response): 84 s on 16 vCPUs (AMD EPYC)", "notes_on_the_results": {"notes": ["A vibration at Γ is imaginary, at 75i cm⁻¹, so in BLYP the crystal would distort, unless zero-point motion or heat holds it.", "Other imaginary ones lie at 64i cm⁻¹."]}}, {"method": "PBE", "program": "our DFT code", "structure_from": "PBE", "calculation": "the dielectric response", "qualified_as": {"refractive index": "of the electrons alone, at long wavelengths", "birefringence": "of the electrons alone, at long wavelengths; in size"}, "caution": "Some of these results are doubtful; see the notes after them.", "values": {"electronic permittivity": 4.37, "refractive index": 2.09, "birefringence": 0.0439}, "details": {"electronic permittivity": "a mean over directions, with 4.31 along a and 4.49 along c of the calculated P6_3/mmc cell", "refractive index": "a mean over directions, with 2.08 along a and 2.12 along c of the calculated P6_3/mmc cell"}, "vCPU_hours": 3.0, "longest_run": "Our DFT code, PBE DFPT Γ-point phonons, permittivity and Born charges with their ground state (30 atoms, 50 k-points, 256-point k-mesh for the field's response in a reduced basis): 11 min on 16 vCPUs (AMD EPYC)", "notes_on_the_results": {"notes": ["A vibration at Γ is imaginary, at 56i cm⁻¹, so in PBE the crystal would distort, unless zero-point motion or heat holds it.", "Other imaginary ones lie at 48i cm⁻¹."]}}, {"method": "PBEsol", "program": "our DFT code", "structure_from": "PBEsol", "calculation": "the dielectric response", "qualified_as": {"refractive index": "of the electrons alone, at long wavelengths", "birefringence": "of the electrons alone, at long wavelengths; in size"}, "caution": "Some of these results are doubtful; see the notes after them.", "values": {"electronic permittivity": 4.43, "refractive index": 2.1, "birefringence": 0.0381}, "details": {"electronic permittivity": "a mean over directions, with 4.37 along a and 4.53 along c of the calculated P6_3/mmc cell", "refractive index": "a mean over directions, with 2.09 along a and 2.13 along c of the calculated P6_3/mmc cell"}, "vCPU_hours": 0.36, "longest_run": "Our DFT code, PBEsol DFPT Γ-point phonons, permittivity and Born charges with their ground state (30 atoms, 50 k-points, 50-point k-mesh for the density and further k-points of its own for the field's response): 80 s on 16 vCPUs (AMD EPYC)", "notes_on_the_results": {"notes": ["A vibration at Γ is imaginary, at 38i cm⁻¹, so in PBEsol the crystal would distort, unless zero-point motion or heat holds it.", "Other imaginary ones lie at 36i cm⁻¹."]}}, {"method": "revPBE", "program": "our DFT code", "structure_from": "revPBE", "calculation": "the dielectric response", "qualified_as": {"refractive index": "of the electrons alone, at long wavelengths", "birefringence": "of the electrons alone, at long wavelengths; in size"}, "caution": "Some of these results are doubtful; see the notes after them.", "values": {"electronic permittivity": 4.34, "refractive index": 2.08, "birefringence": 0.0471}, "details": {"electronic permittivity": "a mean over directions, with 4.27 along a and 4.47 along c of the calculated P6_3/mmc cell", "refractive index": "a mean over directions, with 2.07 along a and 2.11 along c of the calculated P6_3/mmc cell"}, "vCPU_hours": 0.41, "longest_run": "Our DFT code, revPBE DFPT Γ-point phonons, permittivity and Born charges with their ground state (30 atoms, 50 k-points, 50-point k-mesh for the density and further k-points of its own for the field's response): 92 s on 16 vCPUs (AMD EPYC)", "notes_on_the_results": {"notes": ["A vibration at Γ is imaginary, at 65i cm⁻¹, so in revPBE the crystal would distort, unless zero-point motion or heat holds it.", "Other imaginary ones lie at 52i cm⁻¹."]}}, {"method": "RPBE", "program": "our DFT code", "structure_from": "RPBE", "calculation": "the dielectric response", "qualified_as": {"refractive index": "of the electrons alone, at long wavelengths", "birefringence": "of the electrons alone, at long wavelengths; in size"}, "caution": "Some of these results are doubtful; see the notes after them.", "values": {"electronic permittivity": 4.33, "refractive index": 2.08, "birefringence": 0.0484}, "details": {"electronic permittivity": "a mean over directions, with 4.26 along a and 4.47 along c of the calculated P6_3/mmc cell", "refractive index": "a mean over directions, with 2.06 along a and 2.11 along c of the calculated P6_3/mmc cell"}, "vCPU_hours": 1.1, "longest_run": "Our DFT code, RPBE DFPT Γ-point phonons, permittivity and Born charges with their ground state (30 atoms, 50 k-points, 50-point k-mesh for the density and further k-points of its own for the field's response): 4.0 min on 16 vCPUs (Intel Xeon)", "notes_on_the_results": {"notes": ["A vibration at Γ is imaginary, at 68i cm⁻¹, so in RPBE the crystal would distort, unless zero-point motion or heat holds it.", "Other imaginary ones lie at 54i cm⁻¹."]}}], "GGAs with dispersion forces": [{"method": "PBE+D3", "program": "our DFT code", "structure_from": "PBE+D3", "calculation": "the dielectric response", "qualified_as": {"refractive index": "of the electrons alone, at long wavelengths", "birefringence": "of the electrons alone, at long wavelengths; in size"}, "caution": "Some of these results are doubtful; see the notes after them.", "values": {"electronic permittivity": 4.37, "refractive index": 2.09, "birefringence": 0.0405}, "details": {"electronic permittivity": "a mean over directions, with 4.31 along a and 4.48 along c of the calculated P6_3/mmc cell", "refractive index": "a mean over directions, with 2.08 along a and 2.12 along c of the calculated P6_3/mmc cell"}, "vCPU_hours": 5.5, "longest_run": "Our DFT code, PBE+D3 DFPT Γ-point phonons, permittivity and Born charges with their ground state (30 atoms, 50 k-points, 256-point k-mesh for the field's response in a reduced basis): 21 min on 16 vCPUs (Intel Xeon)", "notes_on_the_results": {"notes": ["A vibration at Γ is imaginary, at 49i cm⁻¹, so in PBE+D3 the crystal would distort, unless zero-point motion or heat holds it.", "Other imaginary ones lie at 44i cm⁻¹."]}}, {"method": "revPBE+D3", "program": "our DFT code", "structure_from": "revPBE+D3", "calculation": "the dielectric response", "qualified_as": {"refractive index": "of the electrons alone, at long wavelengths", "birefringence": "of the electrons alone, at long wavelengths; in size"}, "caution": "Some of these results are doubtful; see the notes after them.", "values": {"electronic permittivity": 4.33, "refractive index": 2.08, "birefringence": 0.0403}, "details": {"electronic permittivity": "a mean over directions, with 4.28 along a and 4.45 along c of the calculated P6_3/mmc cell", "refractive index": "a mean over directions, with 2.07 along a and 2.11 along c of the calculated P6_3/mmc cell"}, "vCPU_hours": 0.3, "longest_run": "Our DFT code, revPBE+D3 DFPT Γ-point phonons, permittivity and Born charges with their ground state (30 atoms, 50 k-points, 50-point k-mesh for the density and further k-points of its own for the field's response): 67 s on 16 vCPUs (AMD EPYC)", "notes_on_the_results": {"notes": ["A vibration at Γ is imaginary, at 52i cm⁻¹, so in revPBE+D3 the crystal would distort, unless zero-point motion or heat holds it.", "Other imaginary ones lie at 45i cm⁻¹."]}}], "meta-GGAs": [{"method": "r²SCAN", "program": "our DFT code", "structure_from": "r²SCAN", "calculation": "the dielectric response", "qualified_as": {"refractive index": "of the electrons alone, at long wavelengths", "birefringence": "of the electrons alone, at long wavelengths; in size"}, "values": {"static permittivity": 19.8, "electronic permittivity": 3.96, "refractive index": 1.99, "birefringence": 0.0321}, "details": {"static permittivity": "a mean over directions, with 18.3 along a and 22.8 along c of the calculated P6_3/mmc cell", "electronic permittivity": "a mean over directions, with 3.91 along a and 4.04 along c of the calculated P6_3/mmc cell", "refractive index": "a mean over directions, with 1.98 along a and 2.01 along c of the calculated P6_3/mmc cell"}, "vCPU_hours": 0.37, "longest_run": "Our DFT code, r²SCAN DFPT Γ-point phonons, permittivity and Born charges with their ground state (30 atoms, 32 k-points, further k-points of its own for the field's response): 83 s on 16 vCPUs (AMD EPYC)"}, {"method": "r²SCAN", "program": "VASP 6.6.1", "structure_from": "r²SCAN", "calculation": "the dielectric response", "qualified_as": {"refractive index": "of the electrons alone, at long wavelengths", "birefringence": "of the electrons alone, at long wavelengths; in size"}, "notes": ["VASP calculated the response to a field from finite fields, and the vibrations at Γ from displacements in r²SCAN, for the crystal as our DFT code relaxed it."], "values": {"static permittivity": 19.5, "electronic permittivity": 3.94, "refractive index": 1.98, "birefringence": 0.0344}, "details": {"static permittivity": "a mean over directions, with 18.1 along a and 22.4 along c of the calculated P6_3/mmc cell", "electronic permittivity": "a mean over directions, with 3.89 along a and 4.03 along c of the calculated P6_3/mmc cell", "refractive index": "a mean over directions, with 1.97 along a and 2.01 along c of the calculated P6_3/mmc cell"}}, {"method": "r²SCAN", "program": "our DFT code", "structure_from": "r²SCAN+rVV10", "calculation": "the dielectric response", "qualified_as": {"refractive index": "of the electrons alone, at long wavelengths", "birefringence": "of the electrons alone, at long wavelengths; in size"}, "values": {"electronic permittivity": 3.97, "refractive index": 1.99, "birefringence": 0.0307}, "details": {"electronic permittivity": "a mean over directions, with 3.92 along a and 4.05 along c of the calculated P6_3/mmc cell", "refractive index": "a mean over directions, with 1.98 along a and 2.01 along c of the calculated P6_3/mmc cell"}, "vCPU_hours": 0.51, "longest_run": "Our DFT code, r²SCAN+rVV10 finite-difference Γ-point phonons with their ground state (30 atoms, 32 k-points): 95 s on 16 vCPUs (AMD EPYC)", "time_is_shared_with": ["r²SCAN+rVV10"]}, {"method": "r²SCAN", "program": "our DFT code", "structure_from": "r²SCAN+D4", "calculation": "the dielectric response", "qualified_as": {"refractive index": "of the electrons alone, at long wavelengths", "birefringence": "of the electrons alone, at long wavelengths; in size"}, "values": {"electronic permittivity": 3.96, "refractive index": 1.99, "birefringence": 0.0313}, "details": {"electronic permittivity": "a mean over directions, with 3.92 along a and 4.04 along c of the calculated P6_3/mmc cell", "refractive index": "a mean over directions, with 1.98 along a and 2.01 along c of the calculated P6_3/mmc cell"}, "vCPU_hours": 0.54, "longest_run": "Our DFT code, r²SCAN+D4 finite-difference Γ-point phonons with their ground state (30 atoms, 32 k-points): 71 s on 16 vCPUs (AMD EPYC)", "time_is_shared_with": ["r²SCAN+D4"]}, {"method": "r²SCAN+D3", "program": "our DFT code", "structure_from": "r²SCAN+D3", "calculation": "the dielectric response", "qualified_as": {"refractive index": "of the electrons alone, at long wavelengths", "birefringence": "of the electrons alone, at long wavelengths; in size"}, "values": {"static permittivity": 18.7, "electronic permittivity": 3.96, "refractive index": 1.99, "birefringence": 0.031}, "details": {"static permittivity": "a mean over directions, with 17.3 along a and 21.5 along c of the calculated P6_3/mmc cell", "electronic permittivity": "a mean over directions, with 3.92 along a and 4.04 along c of the calculated P6_3/mmc cell", "refractive index": "a mean over directions, with 1.98 along a and 2.01 along c of the calculated P6_3/mmc cell"}, "vCPU_hours": 1.0, "longest_run": "Our DFT code, r²SCAN+D3 DFPT Γ-point phonons, permittivity and Born charges with their ground state (30 atoms, 32 k-points, 32-point k-mesh for the density and further k-points of its own for the field's response): 3.9 min on 16 vCPUs (Intel Xeon)"}, {"method": "r²SCAN+D4", "program": "our DFT code", "structure_from": "r²SCAN+D4", "calculation": "the dielectric response", "values": {"static permittivity": 19.2}, "details": {"static permittivity": "a mean over directions, with 17.8 along a and 22.1 along c of the calculated P6_3/mmc cell"}, "vCPU_hours": 0.54, "longest_run": "Our DFT code, r²SCAN+D4 finite-difference Γ-point phonons with their ground state (30 atoms, 32 k-points): 71 s on 16 vCPUs (AMD EPYC)", "time_is_shared_with": ["r²SCAN"]}, {"method": "r²SCAN+rVV10", "program": "our DFT code", "structure_from": "r²SCAN+rVV10", "calculation": "the dielectric response", "values": {"static permittivity": 18.4}, "details": {"static permittivity": "a mean over directions, with 17 along a and 21.1 along c of the calculated P6_3/mmc cell"}, "vCPU_hours": 0.51, "longest_run": "Our DFT code, r²SCAN+rVV10 finite-difference Γ-point phonons with their ground state (30 atoms, 32 k-points): 95 s on 16 vCPUs (AMD EPYC)", "time_is_shared_with": ["r²SCAN"]}], "hybrid functionals": [{"method": "B3LYP", "program": "our DFT code", "structure_from": "B3LYP", "calculation": "the dielectric response", "qualified_as": {"refractive index": "of the electrons alone, at long wavelengths", "birefringence": "of the electrons alone, at long wavelengths; in size"}, "caution": "Some of these results are doubtful; see the notes after them.", "values": {"electronic permittivity": 3.75, "refractive index": 1.94, "birefringence": 0.0366}, "details": {"electronic permittivity": "a mean over directions, with 3.7 along a and 3.84 along c of the calculated P6_3/mmc cell", "refractive index": "a mean over directions, with 1.92 along a and 1.96 along c of the calculated P6_3/mmc cell"}, "vCPU_hours": 32, "longest_run": "Our DFT code, B3LYP DFPT Γ-point phonons with their ground state (30 atoms, 18 k-points): 52 min on 32 vCPUs (Intel Xeon)", "notes_on_the_results": {"notes": ["A vibration at Γ is imaginary, at 43i cm⁻¹, so in B3LYP the crystal would distort, unless zero-point motion or heat holds it.", "Other imaginary ones lie at 37i cm⁻¹."]}}, {"method": "HSE06", "program": "our DFT code", "structure_from": "HSE06", "calculation": "the dielectric response", "qualified_as": {"refractive index": "of the electrons alone, at long wavelengths", "birefringence": "of the electrons alone, at long wavelengths; in size"}, "caution": "Some of these results are doubtful; see the notes after them.", "values": {"static permittivity": 22.8, "electronic permittivity": 3.74, "refractive index": 1.93, "birefringence": 0.0318}, "details": {"static permittivity": "a mean over directions, with 21 along a and 26.4 along c of the calculated P6_3/mmc cell", "electronic permittivity": "a mean over directions, with 3.7 along a and 3.83 along c of the calculated P6_3/mmc cell", "refractive index": "a mean over directions, with 1.92 along a and 1.96 along c of the calculated P6_3/mmc cell"}, "vCPU_hours": 5.2, "longest_run": "Our DFT code, HSE06 DFPT permittivity and Born charges with their ground state (30 atoms, 9 k-points): 7.2 min on 16 vCPUs (Intel Xeon)", "notes_on_the_results": {"notes": ["The lowest frequency is too near zero to tell whether the crystal would distort, since for such a vibration a real one under 20 cm⁻¹ can't be told from an imaginary one."]}}, {"method": "HSE06+D3", "program": "our DFT code", "structure_from": "HSE06+D3", "calculation": "the dielectric response", "qualified_as": {"refractive index": "of the electrons alone, at long wavelengths", "birefringence": "of the electrons alone, at long wavelengths; in size"}, "caution": "Some of these results are doubtful; see the notes after them.", "values": {"static permittivity": 19.0, "electronic permittivity": 3.77, "refractive index": 1.94, "birefringence": 0.0287}, "details": {"static permittivity": "a mean over directions, with 17.6 along a and 21.8 along c of the calculated P6_3/mmc cell", "electronic permittivity": "a mean over directions, with 3.73 along a and 3.84 along c of the calculated P6_3/mmc cell", "refractive index": "a mean over directions, with 1.93 along a and 1.96 along c of the calculated P6_3/mmc cell"}, "vCPU_hours": 4.8, "longest_run": "Our DFT code, HSE06 DFPT permittivity and Born charges with their ground state (30 atoms, 9 k-points): 7.0 min on 16 vCPUs (AMD EPYC)"}, {"method": "HSEsol", "program": "our DFT code", "structure_from": "HSEsol", "calculation": "the dielectric response", "qualified_as": {"refractive index": "of the electrons alone, at long wavelengths", "birefringence": "of the electrons alone, at long wavelengths; in size"}, "caution": "Some of these results are doubtful; see the notes after them.", "values": {"static permittivity": 20.4, "electronic permittivity": 3.79, "refractive index": 1.95, "birefringence": 0.0289}, "details": {"static permittivity": "a mean over directions, with 18.8 along a and 23.6 along c of the calculated P6_3/mmc cell", "electronic permittivity": "a mean over directions, with 3.76 along a and 3.87 along c of the calculated P6_3/mmc cell", "refractive index": "a mean over directions, with 1.94 along a and 1.97 along c of the calculated P6_3/mmc cell"}, "vCPU_hours": 19, "longest_run": "Our DFT code, HSEsol DFPT Γ-point phonons with their ground state (30 atoms, 18 k-points): 30 min on 32 vCPUs (Intel Xeon)"}, {"method": "PBE0", "program": "our DFT code", "structure_from": "PBE0", "calculation": "the dielectric response", "qualified_as": {"refractive index": "of the electrons alone, at long wavelengths", "birefringence": "of the electrons alone, at long wavelengths; in size"}, "caution": "Some of these results are doubtful; see the notes after them.", "values": {"static permittivity": 22.2, "electronic permittivity": 3.73, "refractive index": 1.93, "birefringence": 0.0315}, "details": {"static permittivity": "a mean over directions, with 20.5 along a and 25.7 along c of the calculated P6_3/mmc cell", "electronic permittivity": "a mean over directions, with 3.69 along a and 3.81 along c of the calculated P6_3/mmc cell", "refractive index": "a mean over directions, with 1.92 along a and 1.95 along c of the calculated P6_3/mmc cell"}, "vCPU_hours": 22, "longest_run": "Our DFT code, PBE0 DFPT Γ-point phonons with their ground state (30 atoms, 18 k-points): 35 min on 32 vCPUs (Intel Xeon)", "notes_on_the_results": {"notes": ["The lowest frequency is too near zero to tell whether the crystal would distort, since for such a vibration a real one under 20 cm⁻¹ can't be told from an imaginary one."]}}, {"method": "r²SCAN0", "program": "our DFT code", "structure_from": "r²SCAN0", "calculation": "the dielectric response", "qualified_as": {"refractive index": "of the electrons alone, at long wavelengths", "birefringence": "of the electrons alone, at long wavelengths; in size"}, "caution": "Some of these results are doubtful; see the notes after them.", "values": {"static permittivity": 18.1, "electronic permittivity": 3.58, "refractive index": 1.89, "birefringence": 0.0271}, "details": {"static permittivity": "a mean over directions, with 16.8 along a and 20.6 along c of the calculated P6_3/mmc cell", "electronic permittivity": "a mean over directions, with 3.54 along a and 3.65 along c of the calculated P6_3/mmc cell", "refractive index": "a mean over directions, with 1.88 along a and 1.91 along c of the calculated P6_3/mmc cell"}, "vCPU_hours": 12, "longest_run": "Our DFT code, r²SCAN0 DFPT Γ-point phonons with their ground state (30 atoms, 18 k-points): 18 min on 32 vCPUs (AMD EPYC)"}, {"method": "r²SCANh", "program": "our DFT code", "structure_from": "r²SCANh", "calculation": "the dielectric response", "qualified_as": {"refractive index": "of the electrons alone, at long wavelengths", "birefringence": "of the electrons alone, at long wavelengths; in size"}, "caution": "Some of these results are doubtful; see the notes after them.", "values": {"static permittivity": 19.0, "electronic permittivity": 3.77, "refractive index": 1.94, "birefringence": 0.0297}, "details": {"static permittivity": "a mean over directions, with 17.6 along a and 21.8 along c of the calculated P6_3/mmc cell", "electronic permittivity": "a mean over directions, with 3.73 along a and 3.85 along c of the calculated P6_3/mmc cell", "refractive index": "a mean over directions, with 1.93 along a and 1.96 along c of the calculated P6_3/mmc cell"}, "vCPU_hours": 9.0, "longest_run": "Our DFT code, r²SCANh DFPT Γ-point phonons with their ground state (30 atoms, 18 k-points): 13 min on 32 vCPUs (AMD EPYC)"}]}, "notes_on_the_results": {"notes_on_several_methods": [{"methods": ["BLYP", "PBE", "PBEsol", "revPBE", "RPBE", "PBE+D3", "revPBE+D3", "B3LYP"], "note": "The static permittivity is too unsure to count as a result."}, {"methods": ["B3LYP", "HSE06", "HSE06+D3", "HSEsol", "PBE0", "r²SCAN0", "r²SCANh"], "note": "The field's k-mesh was a little too coarse. So the response is corrected by two thirds of the change that r²SCAN shows from that mesh to a converged one, since HSE06's electronic permittivity changed by about that share in our tests."}]}}